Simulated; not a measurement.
{"material": "amorphous SiO₂/largely crystalline HfO₂ with an oxide layer of 75% Th and 25% Mo", "family": "dipole layers between amorphous silica and largely crystalline hafnia", "design": {"dopant": "Mo", "codopant": "Th", "share": 75}, "added_cations_1e14_per_cm2": {"Mo": 1.81, "Th": 5.44}, "method": "Learned potentials made this structure. NEP89 quenched the two films, and PET-MAD relaxed them, and then, with every mass set to 25 u, melted the middle of the stack at 5000 K, held it at 3200 K for 4.5 ps, cooled it to 1400 K in 9 ps and then to 100 K, and relaxed it. r²SCAN at 500 eV (PAW, Γ point, dipole correction) then relaxed it for up to 12 steps, towards 0.12 eV/Å. Atoms tagged 0 stayed where the potentials put them, and those tagged 2 moved as one body. The undoped stacks' and crystalline oxides' values were calculated beforehand in the DFT code, with the same PAW files. A threshold shift is the vacuum step of a blank, which is the same stack with a layer of HfO₂, less this stack's.", "check_against_measurements": "This method missed its check: for six elements, differences between mean shifts were 0.32 V off, where 0.25 was allowed and predicting no change gives 0.44. That supports a large change's direction, and not its size. The other quantities are unchecked. No measured shift was compared for Mo. No measured shift was compared for Th.", "limits": "There is no silicon channel, gate metal or fixed charge, and the layer was put at the interface by hand. The potentials have no explicit long-range electrostatics. PET-MAD's energies favour large dipoles more than r²SCAN's do, so it probably exaggerates differences between layers. The slab's free faces can set its gap. The melt's height is fixed by an assumed volume for each oxide, which the added thickness mostly repeats.", "note": "This is one small glass. Its step scatters from glass to glass by 0.6 to 1.2 V, depending on the layer, so only the mean of many is a prediction. A state's shares are as the DFT code divides it among the atoms, and another division would give other shares.", "zero_of_the_shifts": "The blank only adds HfO₂ to HfO₂, which should shift nothing, yet its vacuum step lies 0.26 ± 0.05 V from that of the stack with no layer, for an unknown cause. So the zero of these shifts is unsure by about that much, and those from the blank were mostly more negative than the measured ones.", "threshold_shift_of_all_cells_V": {"mean": -0.302, "standard_error": 0.068, "cells": 125, "mean_from_the_stack_with_no_layer": -0.033}, "r2SCAN": {"vacuum_step_hafnia_less_silica_eV": -1.063, "slab_gap_eV": 2.9, "highest_filled_state_shares": {"O": 0.95, "Si": 0.0, "Hf": 0.04, "Th": 0.02, "Mo": 0.0}, "lowest_empty_state_shares": {"O": 0.37, "Si": 0.0, "Hf": 0.04, "Th": 0.03, "Mo": 0.56}, "threshold_shift_V": -0.082, "largest_force_left_eV_per_angstrom": 0.072, "dopants": {"Mo": {"effective_coordination_number": 4.48, "oxygen_bond_angstrom": 1.817, "share_of_its_oxygens_on_Si": 0.0, "share_of_its_oxygens_on_Hf": 0.5}, "Th": {"effective_coordination_number": 5.47, "oxygen_bond_angstrom": 2.319, "share_of_its_oxygens_on_Si": 0.43, "share_of_its_oxygens_on_Hf": 0.46}}, "Si_O_Si_bridges": 40, "oxygens_on_one_Si": 16, "O_O_bonds": 0}, "structure_from_the_learned_potentials": {"cell_angstrom": [10.5, 10.5, 30.0], "elements": "O O O O O O O O O Si O O Si Si O Si Si Si O O O O O O O Si O O O O O Si O O O O O O O O O O Si Si Si O Si O O O Si O O O Si Si O O Si Si Si O Si O Si Si O O Si O Si Si O Hf O O Hf Hf Hf O O Hf Hf O O O O Hf O O O O Hf Hf Hf Hf Hf O O O O Hf Hf O O O Hf O Hf O O O Hf Hf O O Hf O O Hf O Hf O O O Hf Hf O O O O O O Hf O O O O O O O O O O Th O O Th O O Th O O O Mo O O O Th O O O O O Th Mo O Th O O", "tags": "01101110110101000101001000100111001000011100110111111101000100000100111121112212122111121122111111222112222212221121222222121221111122122212111111111111111111111111111111", "positions_angstrom": [[2.528, 2.356, 7.726], [3.299, 8.491, 14.829], [9.611, 0.021, 10.853], [9.384, 2.866, 5.453], [2.655, 6.12, 13.689], [8.923, 4.686, 13.907], [8.691, 9.072, 13.378], [5.701, 1.542, 8.111], [3.127, 7.982, 10.872], [1.834, 7.731, 9.945], [9.777, 0.232, 5.722], [1.026, 6.598, 10.752], [1.121, 2.605, 8.5], [6.604, 1.737, 11.986], [4.651, 5.591, 5.183], [5.046, 5.304, 8.337], [5.757, 1.38, 6.498], [9.923, 9.475, 9.697], [10.267, 6.33, 7.538], [6.424, 9.174, 14.49], [6.161, 8.542, 7.84], [0.676, 4.146, 8.343], [9.284, 8.048, 10.039], [8.3, 8.687, 6.171], [2.06, 7.514, 8.324], [2.782, 2.344, 6.107], [4.044, 10.062, 12.072], [6.246, 7.569, 5.398], [6.214, 5.723, 7.306], [5.507, 8.905, 10.301], [1.035, 9.188, 10.01], [2.165, 7.379, 14.638], [2.756, 3.814, 5.419], [6.211, 10.37, 6.024], [4.051, 1.64, 10.153], [10.495, 1.789, 7.658], [9.468, 9.701, 8.177], [2.093, 6.323, 6.014], [4.251, 1.66, 5.885], [5.133, 7.43, 12.485], [1.145, 2.214, 10.041], [7.101, 6.837, 9.829], [6.706, 8.83, 6.344], [8.045, 3.649, 6.039], [4.49, 8.573, 11.536], [6.629, 1.988, 10.391], [3.29, 5.213, 6.002], [3.735, 3.455, 14.445], [6.861, 0.183, 12.34], [4.746, 6.64, 9.182], [3.867, 1.121, 11.703], [5.301, 3.974, 9.288], [1.117, 3.446, 20.091], [7.958, 0.923, 14.583], [1.117, 7.121, 7.052], [1.588, 7.568, 17.577], [1.428, 1.684, 5.458], [7.371, 4.934, 5.211], [9.78, 4.975, 8.305], [1.451, 2.726, 11.549], [6.162, 5.963, 5.7], [6.855, 2.518, 6.063], [9.676, 9.382, 6.606], [8.59, 4.231, 7.479], [10.389, 1.69, 6.026], [5.927, 7.78, 9.245], [3.717, 4.89, 7.532], [0.492, 8.458, 6.361], [8.58, 6.683, 10.426], [9.223, 5.333, 9.771], [5.374, 2.327, 9.452], [7.5, 10.145, 13.754], [3.583, 9.154, 24.817], [2.065, 1.847, 20.62], [1.654, 6.911, 16.109], [6.114, 5.119, 13.572], [1.834, 2.753, 24.387], [1.835, 8.002, 24.384], [8.624, 1.69, 20.652], [7.086, 6.713, 24.753], [8.955, 3.31, 19.459], [3.583, 5.338, 23.286], [5.334, 8.001, 24.385], [1.886, 0.501, 19.112], [0.666, 4.903, 14.851], [4.417, 0.723, 15.695], [3.874, 2.618, 20.164], [0.088, 0.088, 23.286], [7.133, 0.204, 21.152], [0.021, 4.777, 17.306], [0.082, 3.904, 24.81], [5.333, 9.468, 22.997], [2.027, 6.778, 20.705], [5.399, 1.517, 20.693], [5.346, 6.482, 20.578], [0.078, 9.874, 19.304], [9.133, 2.414, 13.849], [0.399, 8.648, 17.739], [0.085, 6.714, 24.753], [3.586, 1.464, 24.759], [1.835, 4.218, 22.995], [7.358, 6.63, 17.356], [3.303, 9.504, 19.518], [8.836, 9.472, 22.993], [1.836, 1.491, 22.805], [8.838, 6.743, 22.799], [8.834, 2.751, 24.38], [0.085, 9.156, 24.811], [7.187, 9.747, 19.199], [7.081, 3.902, 24.806], [5.331, 1.489, 22.799], [7.085, 1.462, 24.75], [8.527, 7.01, 20.729], [10.373, 4.722, 19.267], [5.334, 6.74, 22.801], [8.757, 6.54, 15.768], [5.332, 2.752, 24.38], [8.834, 4.221, 22.992], [8.84, 1.492, 22.797], [0.084, 5.337, 23.285], [1.837, 6.74, 22.801], [7.084, 0.086, 23.284], [7.717, 4.598, 16.935], [3.584, 3.905, 24.812], [5.975, 6.945, 15.898], [7.083, 5.338, 23.284], [3.584, 0.087, 23.29], [0.05, 0.725, 21.059], [7.081, 5.584, 21.205], [2.312, 4.098, 11.656], [3.65, 0.235, 21.162], [3.014, 8.386, 17.761], [1.837, 9.466, 22.993], [8.836, 8.004, 24.381], [8.741, 6.121, 18.966], [3.584, 6.713, 24.756], [0.085, 1.463, 24.756], [5.332, 4.219, 22.99], [1.441, 8.664, 20.316], [7.085, 9.154, 24.81], [3.825, 7.849, 20.49], [2.312, 2.375, 16.643], [0.034, 5.901, 21.028], [9.066, 8.773, 20.051], [0.276, 9.75, 12.64], [1.5, 6.378, 18.754], [8.9, 0.51, 18.986], [4.246, 4.926, 12.757], [8.721, 6.493, 12.012], [6.489, 1.338, 18.923], [4.956, 9.024, 16.272], [7.215, 8.666, 17.516], [3.573, 5.482, 21.154], [7.618, 2.754, 12.621], [3.845, 2.427, 15.939], [0.849, 7.802, 13.723], [9.373, 2.972, 15.766], [4.968, 3.194, 17.084], [0.38, 5.511, 12.624], [5.093, 9.776, 18.715], [5.012, 2.05, 12.443], [2.331, 1.465, 12.161], [6.874, 2.845, 20.944], [6.705, 8.005, 20.321], [7.262, 6.92, 13.894], [9.627, 4.761, 15.742], [0.006, 0.925, 13.742], [6.705, 3.614, 18.571], [5.878, 5.831, 18.705], [0.095, 3.142, 12.336]]}, "structure_after_r2SCAN": {"cell_angstrom": [10.5, 10.5, 30.0], "elements": "O O O O O O O O O Si O O Si Si O Si Si Si O O O O O O O Si O O O O O Si O O O O O O O O O O Si Si Si O Si O O O Si O O O Si Si O O Si Si Si O Si O Si Si O O Si O Si Si O Hf O O Hf Hf Hf O O Hf Hf O O O O Hf O O O O Hf Hf Hf Hf Hf O O O O Hf Hf O O O Hf O Hf O O O Hf Hf O O Hf O O Hf O Hf O O O Hf Hf O O O O O O Hf O O O O O O O O O O Th O O Th O O Th O O O Mo O O O Th O O O O O Th Mo O Th O O", "tags": "01101110110101000101001000100111001000011100110111111101000100000100111121112212122111121122111111222112222212221121222222121221111122122212111111111111111111111111111111", "positions_angstrom": [[2.528, 2.356, 7.726], [3.538, 8.733, 14.908], [9.619, 0.044, 10.843], [9.384, 2.866, 5.453], [2.834, 6.352, 13.808], [9.041, 4.931, 13.997], [8.831, 9.318, 13.468], [5.701, 1.542, 8.111], [3.193, 8.133, 10.815], [1.878, 7.828, 9.934], [9.777, 0.232, 5.722], [1.097, 6.719, 10.797], [1.121, 2.605, 8.5], [6.694, 1.911, 11.994], [4.651, 5.591, 5.183], [5.046, 5.304, 8.337], [5.757, 1.38, 6.498], [9.948, 9.499, 9.692], [10.267, 6.33, 7.538], [6.542, 9.419, 14.527], [6.161, 8.542, 7.84], [0.676, 4.146, 8.343], [9.364, 8.042, 9.978], [8.3, 8.687, 6.171], [2.06, 7.514, 8.324], [2.782, 2.344, 6.107], [4.116, 10.18, 12.078], [6.246, 7.569, 5.398], [6.214, 5.723, 7.306], [5.569, 8.972, 10.281], [1.076, 9.277, 9.954], [2.366, 7.656, 14.707], [2.756, 3.814, 5.419], [6.211, 10.37, 6.024], [4.103, 1.706, 10.172], [10.495, 1.789, 7.658], [9.468, 9.701, 8.177], [2.093, 6.323, 6.014], [4.251, 1.66, 5.885], [5.194, 7.559, 12.478], [1.208, 2.333, 10.081], [7.137, 6.877, 9.87], [6.706, 8.83, 6.344], [8.045, 3.649, 6.039], [4.548, 8.689, 11.521], [6.691, 2.081, 10.389], [3.29, 5.213, 6.002], [3.9, 3.659, 14.54], [7.004, 0.377, 12.378], [4.781, 6.646, 9.196], [3.938, 1.249, 11.733], [5.334, 3.99, 9.265], [1.392, 3.903, 20.204], [8.017, 1.196, 14.636], [1.117, 7.121, 7.052], [1.833, 7.99, 17.668], [1.428, 1.684, 5.458], [7.371, 4.934, 5.211], [9.78, 4.975, 8.305], [1.542, 2.911, 11.575], [6.162, 5.963, 5.7], [6.855, 2.518, 6.063], [9.676, 9.382, 6.606], [8.59, 4.231, 7.479], [10.389, 1.69, 6.026], [5.958, 7.798, 9.258], [3.717, 4.89, 7.532], [0.492, 8.458, 6.361], [8.633, 6.718, 10.439], [9.241, 5.353, 9.778], [5.424, 2.357, 9.448], [7.627, 10.386, 13.812], [3.88, 9.666, 24.935], [2.354, 2.316, 20.726], [1.836, 7.295, 16.211], [6.209, 5.369, 13.8], [2.131, 3.265, 24.505], [2.131, 8.514, 24.503], [8.914, 2.166, 20.754], [7.383, 7.225, 24.872], [9.207, 3.794, 19.59], [3.88, 5.85, 23.405], [5.631, 8.513, 24.504], [2.169, 0.963, 19.226], [0.809, 5.213, 14.926], [4.576, 1.053, 15.934], [4.175, 3.059, 20.251], [0.384, 0.6, 23.404], [7.431, 0.675, 21.265], [0.229, 5.103, 17.388], [0.379, 4.416, 24.929], [5.63, 9.98, 23.116], [2.307, 7.238, 20.817], [5.67, 1.923, 20.809], [5.65, 6.98, 20.701], [0.365, 10.338, 19.412], [9.183, 2.697, 13.902], [0.672, 9.099, 17.853], [0.382, 7.226, 24.871], [3.882, 1.976, 24.878], [2.132, 4.729, 23.113], [7.667, 7.053, 17.451], [3.575, 9.962, 19.626], [9.133, 9.984, 23.112], [2.133, 2.003, 22.923], [9.134, 7.255, 22.917], [9.131, 3.263, 24.498], [0.382, 9.668, 24.929], [7.476, 10.198, 19.301], [7.378, 4.414, 24.924], [5.628, 2.001, 22.917], [7.382, 1.974, 24.868], [8.835, 7.474, 20.837], [10.651, 5.173, 19.353], [5.631, 7.252, 22.92], [8.954, 6.861, 15.786], [5.629, 3.264, 24.498], [9.13, 4.733, 23.11], [9.136, 2.004, 22.916], [0.38, 5.849, 23.403], [2.134, 7.251, 22.92], [7.381, 0.598, 23.402], [7.99, 4.991, 17.07], [3.881, 4.417, 24.931], [6.226, 7.305, 16.051], [7.38, 5.85, 23.403], [3.881, 0.599, 23.409], [0.34, 1.194, 21.179], [7.38, 6.075, 21.328], [2.449, 4.251, 11.719], [3.922, 0.693, 21.282], [3.271, 8.797, 17.868], [2.134, 9.978, 23.111], [9.132, 8.516, 24.5], [9.056, 6.606, 19.059], [3.881, 7.224, 24.875], [0.381, 1.975, 24.875], [5.628, 4.731, 23.109], [1.719, 9.116, 20.425], [7.382, 9.666, 24.928], [4.101, 8.316, 20.597], [2.537, 2.805, 16.862], [0.318, 6.363, 21.147], [9.354, 9.242, 20.164], [0.364, 10.001, 12.654], [1.752, 6.817, 18.859], [9.192, 0.978, 19.1], [4.39, 5.111, 12.859], [8.796, 6.626, 12.037], [6.784, 1.793, 19.034], [5.161, 9.345, 16.371], [7.472, 9.074, 17.642], [3.875, 5.966, 21.272], [7.681, 2.975, 12.61], [4.051, 2.78, 16.115], [1.074, 8.082, 13.753], [9.515, 3.242, 15.833], [5.209, 3.62, 17.173], [0.506, 5.725, 12.733], [5.371, 10.244, 18.877], [5.091, 2.182, 12.454], [2.403, 1.621, 12.198], [7.11, 3.302, 21.032], [7.007, 8.486, 20.456], [7.387, 7.142, 13.987], [9.776, 5.029, 15.854], [0.022, 1.21, 13.72], [6.919, 4.049, 18.714], [6.188, 6.307, 18.837], [0.188, 3.378, 12.351]]}, "run_times": ["melt and quench of 2 cells with the learned potential PET-MAD, 64 runs (170 atoms): 2,316 to 6,025 s each on 4 vCPUs (AMD EPYC, Intel Xeon).", "r²SCAN relaxation, 127 runs (170 atoms): 137 to 1,621 s each on 16 vCPUs (AMD EPYC, Intel Xeon).", "HSE06 single point, 4 runs (170 atoms): 528 to 2,302 s each on 16 vCPUs (AMD EPYC, Intel Xeon)."]}